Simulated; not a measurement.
{"formula": "Mg2RuZn6", "space_group": "C2/m", "property": "plasma frequency and Fermi velocity", "method": {"name": "r²SCAN", "program": "The DFT code and BoltzTraP2 26.3.1", "known_error": "In our tests on 28 metals, its plasma frequencies missed the measured ones by 13% in the median and were mostly too high, most of all in the magnets Fe and FeSn, at 1.7 and 2.6 times the measured."}, "notes": ["BoltzTraP2 interpolated the bands from 2938 irreducible k-points. The sums over the Fermi surface are at 300 K, without spin–orbit coupling. The plasma frequency is Drude's, unscreened. All electrons are taken to have one mean free path λ, which isn't calculated. Correlations that make electrons heavier are left out."], "values": {"plasma_frequency_eV": 3.65, "rms_fermi_velocity_1e5_m_per_s": 5.5, "resistivity_times_mean_free_path_1e-16_ohm_m2": 21.8, "lowest_plasma_frequency_eV": 3.12, "highest_plasma_frequency_eV": 4.52, "resistivity_times_mean_free_path_along_best_axis_1e-16_ohm_m2": 15.1, "resistivity_times_mean_free_path_along_worst_axis_1e-16_ohm_m2": 28.7}, "structure": {"cell": {"a": 8.879, "b": 5.122, "c": 6.577, "beta": 103.69}, "sites": [["Mg", "4i", 0.3462, 0, 0.0723], ["Ru", "2a", 0, 0, 0], ["Zn", "4i", 0.1119, 0, 0.6804], ["Zn", "8j", 0.1423, 0.2489, 0.3245]], "relaxed_in": "r²SCAN", "starting_structure": "a calculated one from the Alexandria database"}, "ground_state": {"method": "r²SCAN", "program": "dft", "energy_above_hull_meV_per_atom": 84, "magnetic_order": "none"}, "notes_on_the_results": {"notes": ["The plasma frequency is 4.52 eV at 15° from c, 3.15 at 15° from the normal to the bc plane and 3.12 along b, with a root mean square of 3.65. On their own k-mesh, these sums have 0.27 states per eV and atom at the Fermi level.", "The resistivity times λ is 15.1 × 10⁻¹⁶ Ω m² at 12° from c, 27.1 at 12° from the normal to the bc plane and 28.7 along b, with a harmonic mean of 21.8."]}, "run_times": {"this_property": ["r²SCAN single point with band energies, 8 runs (9 atoms, 300 k-points): from 10 s (bands at 137 k-points) to 22 s (bands at 1,469 k-points) on 16 vCPUs (AMD EPYC), summing to 1.9 min.", "BoltzTraP2, band interpolation and Boltzmann transport, 4 runs (9 atoms, 4 bands): from 5 s (137 irreducible k-points) to 51 s (2,938 irreducible k-points) on 4 vCPUs (AMD EPYC), summing to 70 s.", "Together these used 35 vCPU-minutes."]}}